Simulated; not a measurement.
{"fragment": "Ru(CH3C(O)CC(CH3)O)(acac)2", "formula": "RuC15H20O6", "abbreviations": {"acac": "acetylacetonate, C5H7O2"}, "face": "CsCl-type RuSi(110)", "about": "Part of a network of reactions for the thermal atomic layer deposition of RuSi on itself. The slab was cut from the crystal at rev-vdW-DF2's lattice (a = 2.931 Å), and is 6.3 Å thick, with its lowest 50% of atoms held and Ru and Si outermost. In rev-vdW-DF2 it had the lowest surface energy of 8 endings of 5 low-index faces that aren't polar, each in its smallest cell, at chemical potentials midway between those of the film's equilibria with its two neighbouring solids. In rev-vdW-DF2's tests of this slab with Cl, CO and an adatom, a finer k-mesh than the energies' moved an energy of adsorption by up to 0.03 eV (1.5%), a wider cell (where the site was the same) by 0.02 eV (1.1%), and more held layers by 0.04 eV (2.2%), where the percentages are of those energies' mean size. The film is taken to be this form of the crystal, though it may grow in another, or be amorphous.", "method": "Plane-wave PAW DFT. rev-vdW-DF2 made the structures and vibrations, from starts that learned potentials proposed, and r²SCAN+rVV10, optB88-vdW and RPBE are single points on those structures. optB88-vdW is close kin to rev-vdW-DF2, so their agreement shows little, and RPBE has no dispersion, so it binds large fragments too weakly. A star marks what is adsorbed. Each fragment is alone in its cell on a clean face, where a film that grows is crowded and rough. Energies are electronic, with no zero-point energy unless they say so. The slab is Ru56Si56, with its lowest 56 atoms held, in a cell of 1.70 nm² by 27.5 Å, with a dipole correction. Its k-mesh is 2×2 shifted for structures and 3×3 for energies, which are extrapolated from a Gaussian smearing of 0.2 eV. Each energy had a search for lower electronic states. rev-vdW-DF2's also tested for a magnet, and the other methods have spin only where it found one. Free molecules and solids were relaxed in rev-vdW-DF2 too, in cells and meshes of their own, and each method has one cutoff for them and the slab. Atoms count as bonded within 1.22 times the sum of their covalent radii plus 0.1 Å, and hollows of different stacking aren't told apart. Wavenumbers are with the slab held still, so by the reduced mass the stretch of a bond to one of its atoms is too low, by up to about half where that atom is much the lighter.", "search": "The learned potential PET-MAD relaxed 112 starts, which were made by docking it at random sites. It then tried 96 changes to the lowest. Another learned potential relaxed 144 more starts. DFT relaxed 4 of the proposed structures.", "known_errors": ["Against 9 binding energies of H, O and small molecules on Ru, Rh and Ir, derived from measurements, the mean absolute error was 0.33 eV (29% of the mean size) in rev-vdW-DF2, 0.49 (43%) in r²SCAN+rVV10, 0.33 (29%) in optB88-vdW and 0.29 (25%) in RPBE. In rev-vdW-DF2, all of them were too strong. RPBE's error is mostly that of NH₃ and two alkanes, which it binds too weakly or not at all. In rev-vdW-DF2, 7 differences between them of over 0.2 eV (0.61 on average) were 25% off, and 100% had the right sign. So rev-vdW-DF2 missed our pass mark (0.2 eV and 25%, with differences under 50% off and 85% right in sign). Trends between faces are barely tested. No measured case had a halogen, a precursor or a large ligand, or was on Mo or a compound.", "In all 26 whole reactions that were checked against tabulated enthalpies (of metal halides, carbonyls and RuO₄), all four methods put the way from the gaseous precursor to the film too far uphill, by a mean 1.6 to 1.9 eV a molecule (47% to 57% of the mean size). Their spread doesn't show this error, and how it's shared among the steps is unknown.", "A random 75 early fragments were searched again, about three times as hard and from another seed. In rev-vdW-DF2 that found a state over 0.1 eV lower (3% of a mean formation energy) in 6 of them, by at most 0.8 eV. The larger ones among them had had about 50 to 65 starts on PET-MAD, where later ones have 112."], "first_starts_that_became_something_else_on_PET-MAD": {"Ru(CH3C(O)CC(CH3)O)(acac)* + acac*": 3, "RuO(acac)2* + CH3CCC(CH3)O*": 2, "Ru(CH3C(O)CC(CH2)O)(acac)2* + H*": 1, "Ru(acac)2* + CH3C(O)CC(CH3)O*": 1, "others": 4}, "formation_energy_eV": {"reaction": "Ru(solid) + 15 CH4(g) + 6 H2O(g) → Ru(CH3C(O)CC(CH3)O)(acac)2* + 26 H2(g)", "rev-vdW-DF2": 14.83, "r²SCAN+rVV10": 16.52, "optB88-vdW": 14.0, "RPBE": 21.18, "range": "7.18 eV, 43% of their mean size (2.52 eV without RPBE)", "signs": "agree"}, "in_rev-vdW-DF2": {"bonded": "Ru to 1 Ru and 2 Si; C to 1 Ru (×2); O to 1 Si (×2)", "bonds_to_the_slab_Å": {"Ru1–Si(s)": [2.52, 2.81], "Ru1–Ru(s)": [2.93], "C22–Ru(s)": [2.42], "O35–Si(s)": [1.8], "C36–Ru(s)": [2.13], "O42–Si(s)": [1.83]}, "own_bonds_Å": {"C2–C6": 1.5, "Ru1–O7": 2.03, "C6–O7": 1.29, "C6–C8": 1.41, "C8–C10": 1.4, "C10–C11": 1.51, "Ru1–O15": 2.06, "C10–O15": 1.29, "C16–C20": 1.5, "Ru1–O21": 2.06, "C20–O21": 1.29, "C20–C22": 1.44, "C22–C24": 1.44, "C24–C25": 1.5, "Ru1–O29": 2.03, "C24–O29": 1.27, "C30–C34": 1.5, "C34–O35": 1.31, "C34–C36": 1.41, "C36–C37": 1.38, "C37–C38": 1.5, "Ru1–O42": 2.17, "C37–O42": 1.36}, "bader_charge_e": -1.48, "bader_charges_e": {"Ru1": 1.01, "C2": 0.01, "C6": 0.72, "O7": -1.1, "C8": -0.05, "C10": 0.73, "C11": 0.02, "O15": -1.08, "C16": 0.0, "C20": 0.73, "O21": -1.1, "C22": -0.13, "C24": 0.76, "C25": 0.0, "O29": -1.07, "C30": 0.02, "C34": 0.67, "O35": -1.31, "C36": -0.16, "C37": 0.54, "C38": 0.03, "O42": -1.28}, "work_function_eV": {"clean": 5.13, "with_it": 3.47}, "d_band_centre_of_the_bonded_atoms_when_clean_eV": -1.32, "largest_move_of_a_slab_atom_Å": 0.46, "poses_and_their_eV_above_it_on_the_structures_mesh": [["Ru to 1 Ru and 2 Si; C to 1 Ru (×2); O to 1 Si (×2)", 0.0], ["Ru to 2 Ru and 2 Si; O to 1 Ru; C to 1 Ru (×3); O to 1 Si (×2)", 0.38], ["Ru to 2 Ru and 2 Si; O to 1 Ru (×2); C to 1 Ru (×2); O to 1 Si", 0.77], ["Ru to 2 Ru and 2 Si; O to 1 Si (×2); O to 1 Ru; C to 1 Ru (×3); C to 2 Ru and 1 Si", 1.24]], "structure_Å": "Ru1 0.00 0.00 2.19; C2 -2.82 3.08 3.35; H3 -3.72 2.68 2.85; H4 -3.11 3.47 4.34; H5 -2.46 3.90 2.72; C6 -1.78 2.00 3.47; O7 -1.37 1.49 2.36; C8 -1.33 1.62 4.74; H9 -1.74 2.18 5.58; C10 -0.44 0.58 5.07; C11 -0.07 0.35 6.51; H12 1.01 0.51 6.63; H13 -0.27 -0.70 6.78; H14 -0.62 1.01 7.19; O15 0.10 -0.24 4.24; C16 3.23 -2.67 3.10; H17 3.09 -2.66 4.19; H18 2.79 -3.60 2.71; H19 4.30 -2.66 2.88; C20 2.52 -1.47 2.54; O21 1.26 -1.62 2.33; C22 3.24 -0.24 2.40; H23 4.29 -0.31 2.67; C24 2.67 1.06 2.68; C25 3.58 2.13 3.22; H26 4.62 1.99 2.89; H27 3.55 2.08 4.32; H28 3.22 3.12 2.91; O29 1.44 1.37 2.61; C30 -0.52 -4.94 4.14; H31 -0.33 -3.96 4.57; H32 0.45 -5.47 4.03; H33 -1.13 -5.55 4.83; C34 -1.16 -4.89 2.78; O35 -1.25 -6.08 2.24; C36 -1.43 -3.71 2.06; C37 -1.72 -2.53 2.73; C38 -2.30 -2.39 4.10; H39 -1.61 -1.85 4.76; H40 -2.57 -3.35 4.55; H41 -3.21 -1.77 4.02; O42 -1.70 -1.34 2.08; Si(s) 1.00 0.56 -0.05; Si(s) -1.57 -1.28 0.25; Ru(s) -1.37 1.29 -0.05; Ru(s) 3.38 -0.32 -0.02; Si(s) -1.41 -6.26 0.46; Ru(s) -1.41 -3.75 -0.07"}, "run_times": ["a search for a fragment's poses with the learned potential PET-MAD (154 atoms): 2,372 s on 16 vCPUs (AMD EPYC).", "relaxations with a learned potential, and not DFT (154 atoms): 56 s on one shared H100.", "rev-vdW-DF2 relaxation of a slab, 5 runs (112 to 154 atoms): 51 to 701 s each on 16 vCPUs (AMD EPYC, Intel Xeon).", "rev-vdW-DF2 single point on a slab, with a search for lower electronic states, 3 runs (112 to 154 atoms): 35 to 733 s each on 16 vCPUs (AMD EPYC).", "r²SCAN+rVV10 single point on a slab, with a search for lower electronic states, 2 runs (112 to 154 atoms): 280 to 294 s each on 16 vCPUs (AMD EPYC).", "optB88-vdW single point on a slab, with a search for lower electronic states, 2 runs (112 to 154 atoms): 97 to 254 s each on 16 vCPUs (AMD EPYC, Intel Xeon).", "RPBE single point on a slab, with a search for lower electronic states, 2 runs (112 to 154 atoms): 56 to 64 s each on 16 vCPUs (AMD EPYC).", "rev-vdW-DF2 force constants of an adsorbate by finite differences in the DFT code, 7 runs (154 atoms): 958 to 1,974 s each on 16 vCPUs (AMD EPYC, Intel Xeon)."]}